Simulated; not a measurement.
{"series": "Metals through graphene with a six-atom hole (one ring) whose 6 rim atoms are replaced by N", "what_changes": "the metal", "about": "These values are gathered from the members' own records, and the series may have further members that aren't given here. A pair of members is compared in the methods that have both. The methods disagree on it if two put it in opposite orders, each by more than any stated margin, and it's otherwise too close to tell if one is within that margin. Signs are counted likewise. A percentage is null where the mean size is within the margin. Agreement between methods doesn't show that they're right.", "quantities": [{"quantity": "the barrier for one neutral atom to pass through, from where it lands on the upper face (0 where it falls into the opening; a low one can hide a deep trap, as it leaves out the energy to get away), in eV", "methods_and_checks": ["Plane-wave PAW DFT in our DFT code, on a neutral, free-standing sheet. r²SCAN+rVV10 (in TaS₂ and NbS₂, rev-vdW-DF2) relaxed the minima and paths, which the learned potential PET-MAD-S 1.6 proposed, and the other functionals are single points at its structures. The barriers are unchecked, as we found no measured one for a metal's passage through a known opening. Against related measurements, mostly on supported sheets or bulk crystals, r²SCAN+rVV10 missed two of our marks. Taking a top under the free atom's energy plus 0.3 eV as passable, it gave 4 of 5 reported outcomes (3 of them inferred with DFT's help), but not the only one that was blocked, Au at bilayer silica. For K on graphene it gave a binding 46% (0.46 eV) stronger, and a height just over 7% lower, than those on graphite, against marks of 25% and 7%. It met our marks on 6 bond lengths in graphene's holes (1.2% off on average; 4 are EXAFS fits of N-doped carbon powders) and on adatoms' sites and magnetism (5 of 6 right, but not Co's site). The search can miss a lower path or minimum. A second one, with other random starts and twice the effort, moved 5 of 58 random cases' barriers by over 0.1 eV: one down by 0.4 eV (53%), and four up by 8 to 14%. Another learned potential led DFT to a barrier over 0.1 eV lower in 2 of 27 (by 4 to 5%), and to such a deeper minimum in 1 of 28 (by 7% of its binding). Cells about twice as large moved 10 barriers by 0.05 eV on average (1.5% of their mean, but 45% of the smallest), and their binding energies by up to 7%, though the cases that depend most on the k-mesh weren't among them. In 4 cases VASP, on the same structures, differed by up to 0.02 eV in the barrier (at most 8%) and up to 0.13 eV in the binding energy (29% of that one)."], "members": [{"member": "Li", "note": "From above the atom relaxes as far as it does from below, so no barrier was found on the way in. What holds it back is the depth of its minimum. In r²SCAN+rVV10 the opening holds the atom 3.3 eV more tightly than the perfect sheet does, so getting away costs more than passing.", "r²SCAN+rVV10": 0.0}, {"member": "Na", "note": "From above the atom relaxes as far as it does from below, so no barrier was found on the way in. What holds it back is the depth of its minimum. In r²SCAN+rVV10 the opening holds the atom 3.7 eV more tightly than the perfect sheet does, so getting away costs more than passing.", "r²SCAN+rVV10": 0.0}, {"member": "Mg", "note": "From above the atom relaxes as far as it does from below, so no barrier was found on the way in. What holds it back is the depth of its minimum. In r²SCAN+rVV10 the opening holds the atom 4.2 eV more tightly than the perfect sheet does, so getting away costs more than passing.", "r²SCAN+rVV10": 0.0}, {"member": "Al", "note": "From above the atom relaxes as far as it does from below, so no barrier was found on the way in. What holds it back is the depth of its minimum. In r²SCAN+rVV10 the opening holds the atom 3.4 eV more tightly than the perfect sheet does, so getting away costs more than passing.", "r²SCAN+rVV10": 0.0}, {"member": "K", "note": "From above the atom relaxes as far as it does from below, so no barrier was found on the way in. What holds it back is the depth of its minimum. In r²SCAN+rVV10 the opening holds the atom 3.4 eV more tightly than the perfect sheet does, so getting away costs more than passing.", "r²SCAN+rVV10": 0.0}, {"member": "Ca", "note": "From above the atom relaxes as far as it does from below, so no barrier was found on the way in. What holds it back is the depth of its minimum. In r²SCAN+rVV10 the opening holds the atom 6.3 eV more tightly than the perfect sheet does, so getting away costs more than passing.", "r²SCAN+rVV10": 0.0}, {"member": "Sc", "note": "From above the atom relaxes as far as it does from below, so no barrier was found on the way in. What holds it back is the depth of its minimum. In r²SCAN+rVV10 the opening holds the atom 5.9 eV more tightly than the perfect sheet does, so getting away costs more than passing.", "r²SCAN+rVV10": 0.0}, {"member": "Ti", "note": "From above the atom relaxes as far as it does from below, so no barrier was found on the way in. What holds it back is the depth of its minimum. In r²SCAN+rVV10 the opening holds the atom 5.1 eV more tightly than the perfect sheet does, so getting away costs more than passing.", "r²SCAN+rVV10": 0.0}, {"member": "V", "note": "From above the atom relaxes as far as it does from below, so no barrier was found on the way in. What holds it back is the depth of its minimum. In r²SCAN+rVV10 the opening holds the atom 4.9 eV more tightly than the perfect sheet does, so getting away costs more than passing.", "r²SCAN+rVV10": 0.0}, {"member": "Cr", "note": "From above the atom relaxes as far as it does from below, so no barrier was found on the way in. What holds it back is the depth of its minimum. In r²SCAN+rVV10 the opening holds the atom 4.1 eV more tightly than the perfect sheet does, so getting away costs more than passing.", "r²SCAN+rVV10": 0.0}, {"member": "Mn", "note": "From above the atom relaxes as far as it does from below, so no barrier was found on the way in. What holds it back is the depth of its minimum. In r²SCAN+rVV10 the opening holds the atom 4.1 eV more tightly than the perfect sheet does, so getting away costs more than passing.", "r²SCAN+rVV10": 0.0}, {"member": "Fe", "note": "From above the atom relaxes as far as it does from below, so no barrier was found on the way in. What holds it back is the depth of its minimum. In r²SCAN+rVV10 the opening holds the atom 3.8 eV more tightly than the perfect sheet does, so getting away costs more than passing.", "r²SCAN+rVV10": 0.0}, {"member": "Co", "note": "From above the atom relaxes as far as it does from below, so no barrier was found on the way in. What holds it back is the depth of its minimum. In r²SCAN+rVV10 the opening holds the atom 3.6 eV more tightly than the perfect sheet does, so getting away costs more than passing.", "r²SCAN+rVV10": 0.0}, {"member": "Ni", "note": "From above the atom relaxes as far as it does from below, so no barrier was found on the way in. What holds it back is the depth of its minimum. In r²SCAN+rVV10 the opening holds the atom 3.3 eV more tightly than the perfect sheet does, so getting away costs more than passing.", "r²SCAN+rVV10": 0.0}, {"member": "Cu", "note": "From above the atom relaxes as far as it does from below, so no barrier was found on the way in. What holds it back is the depth of its minimum. In r²SCAN+rVV10 the opening holds the atom 3.0 eV more tightly than the perfect sheet does, so getting away costs more than passing.", "r²SCAN+rVV10": 0.0}, {"member": "Zn", "note": "From above the atom relaxes as far as it does from below, so no barrier was found on the way in. What holds it back is the depth of its minimum. In r²SCAN+rVV10 the opening holds the atom 1.6 eV more tightly than the perfect sheet does, so getting away costs more than passing.", "r²SCAN+rVV10": 0.0}, {"member": "Ga", "note": "In r²SCAN+rVV10 the opening holds the atom 2.8 eV more tightly than the perfect sheet does, so getting away costs more than passing.", "r²SCAN+rVV10": 0.11, "HSE06+rVV10": 0.03, "rev-vdW-DF2": 0.05, "RPBE": 0.09}, {"member": "Sr", "note": "From above the atom relaxes as far as it does from below, so no barrier was found on the way in. What holds it back is the depth of its minimum. In r²SCAN+rVV10 the opening holds the atom 6.7 eV more tightly than the perfect sheet does, so getting away costs more than passing.", "r²SCAN+rVV10": 0.0}, {"member": "Y", "note": "From above the atom relaxes as far as it does from below, so no barrier was found on the way in. What holds it back is the depth of its minimum. In r²SCAN+rVV10 the opening holds the atom 7.1 eV more tightly than the perfect sheet does, so getting away costs more than passing.", "r²SCAN+rVV10": 0.0}, {"member": "Zr", "note": "From above the atom relaxes as far as it does from below, so no barrier was found on the way in. What holds it back is the depth of its minimum. In r²SCAN+rVV10 the opening holds the atom 6.3 eV more tightly than the perfect sheet does, so getting away costs more than passing.", "r²SCAN+rVV10": 0.0}, {"member": "Nb", "note": "From above the atom relaxes as far as it does from below, so no barrier was found on the way in. What holds it back is the depth of its minimum. In r²SCAN+rVV10 the opening holds the atom 5.5 eV more tightly than the perfect sheet does, so getting away costs more than passing.", "r²SCAN+rVV10": 0.0}, {"member": "Mo", "note": "From above the atom relaxes as far as it does from below, so no barrier was found on the way in. What holds it back is the depth of its minimum. In r²SCAN+rVV10 the opening holds the atom 4.8 eV more tightly than the perfect sheet does, so getting away costs more than passing.", "r²SCAN+rVV10": 0.0}, {"member": "Ru", "note": "From above the atom relaxes as far as it does from below, so no barrier was found on the way in. What holds it back is the depth of its minimum. In r²SCAN+rVV10 the opening holds the atom 3.2 eV more tightly than the perfect sheet does, so getting away costs more than passing.", "r²SCAN+rVV10": 0.0}, {"member": "Rh", "note": "From above the atom relaxes as far as it does from below, so no barrier was found on the way in. What holds it back is the depth of its minimum. In r²SCAN+rVV10 the opening holds the atom 3.1 eV more tightly than the perfect sheet does, so getting away costs more than passing.", "r²SCAN+rVV10": 0.0}, {"member": "Pd", "note": "From above the atom relaxes as far as it does from below, so no barrier was found on the way in. What holds it back is the depth of its minimum. In r²SCAN+rVV10 the opening holds the atom 2.2 eV more tightly than the perfect sheet does, so getting away costs more than passing.", "r²SCAN+rVV10": 0.0}, {"member": "Ag", "note": "From above the atom relaxes as far as it does from below, so no barrier was found on the way in. What holds it back is the depth of its minimum. In r²SCAN+rVV10 the opening holds the atom 3.0 eV more tightly than the perfect sheet does, so getting away costs more than passing.", "r²SCAN+rVV10": 0.0}, {"member": "Cd", "note": "From above the atom relaxes as far as it does from below, so no barrier was found on the way in. What holds it back is the depth of its minimum. Another drop stopped further out, at a height of 3.4 Å and 1.7 eV higher in r²SCAN+rVV10, and the hop in from there wasn't climbed. In r²SCAN+rVV10 the opening holds the atom 1.7 eV more tightly than the perfect sheet does, so getting away costs more than passing.", "r²SCAN+rVV10": 0.0}, {"member": "In", "note": "In r²SCAN+rVV10 the opening holds the atom 3.0 eV more tightly than the perfect sheet does, so getting away costs more than passing.", "r²SCAN+rVV10": 0.31, "HSE06+rVV10": 0.23, "rev-vdW-DF2": 0.3, "RPBE": 0.39}, {"member": "Sn", "note": "From above the atom relaxes as far as it does from below, so no barrier was found on the way in. What holds it back is the depth of its minimum. In r²SCAN+rVV10 the opening holds the atom 4.2 eV more tightly than the perfect sheet does, so getting away costs more than passing.", "r²SCAN+rVV10": 0.0}, {"member": "Sb", "note": "From above the atom relaxes as far as it does from below, so no barrier was found on the way in. What holds it back is the depth of its minimum. In r²SCAN+rVV10 the opening holds the atom 3.6 eV more tightly than the perfect sheet does, so getting away costs more than passing.", "r²SCAN+rVV10": 0.0}, {"member": "Cs", "note": "In r²SCAN+rVV10 the opening holds the atom 2.8 eV more tightly than the perfect sheet does, so getting away costs more than passing.", "r²SCAN+rVV10": 0.57, "HSE06+rVV10": 0.45, "rev-vdW-DF2": 0.59, "RPBE": 0.77}, {"member": "Hf", "note": "From above the atom relaxes as far as it does from below, so no barrier was found on the way in. What holds it back is the depth of its minimum. In r²SCAN+rVV10 the opening holds the atom 6.6 eV more tightly than the perfect sheet does, so getting away costs more than passing.", "r²SCAN+rVV10": 0.0}, {"member": "W", "note": "From above the atom relaxes as far as it does from below, so no barrier was found on the way in. What holds it back is the depth of its minimum. In r²SCAN+rVV10 the opening holds the atom 5.2 eV more tightly than the perfect sheet does, so getting away costs more than passing.", "r²SCAN+rVV10": 0.0}, {"member": "Re", "note": "From above the atom relaxes as far as it does from below, so no barrier was found on the way in. What holds it back is the depth of its minimum. In r²SCAN+rVV10 the opening holds the atom 4.3 eV more tightly than the perfect sheet does, so getting away costs more than passing.", "r²SCAN+rVV10": 0.0}, {"member": "Ir", "note": "From above the atom relaxes as far as it does from below, so no barrier was found on the way in. What holds it back is the depth of its minimum. In r²SCAN+rVV10 the opening holds the atom 3.9 eV more tightly than the perfect sheet does, so getting away costs more than passing.", "r²SCAN+rVV10": 0.0}, {"member": "Pt", "note": "From above the atom relaxes as far as it does from below, so no barrier was found on the way in. What holds it back is the depth of its minimum. In r²SCAN+rVV10 the opening holds the atom 2.4 eV more tightly than the perfect sheet does, so getting away costs more than passing.", "r²SCAN+rVV10": 0.0}, {"member": "Au", "note": "From above the atom relaxes as far as it does from below, so no barrier was found on the way in. What holds it back is the depth of its minimum. In r²SCAN+rVV10 the opening holds the atom 2.0 eV more tightly than the perfect sheet does, so getting away costs more than passing.", "r²SCAN+rVV10": 0.0}, {"member": "Pb", "note": "From above the atom relaxes as far as it does from below, so no barrier was found on the way in. What holds it back is the depth of its minimum. In r²SCAN+rVV10 the opening holds the atom 4.3 eV more tightly than the perfect sheet does, so getting away costs more than passing.", "r²SCAN+rVV10": 0.0}, {"member": "Bi", "note": "From above the atom relaxes as far as it does from below, so no barrier was found on the way in. What holds it back is the depth of its minimum. In r²SCAN+rVV10 the opening holds the atom 3.8 eV more tightly than the perfect sheet does, so getting away costs more than passing.", "r²SCAN+rVV10": 0.0}], "agreement": {"margin": 0.1, "all methods": {"on_each_member's_sign": {"agree": 2, "disagree": 0, "too_close_to_tell": 1}, "on_each_pair's_order": {"agree": 3, "disagree": 0}}, "HSE06+rVV10 against r²SCAN+rVV10": {"on_each_member's_sign": {"agree": 2, "disagree": 0, "too_close_to_tell": 1}, "on_each_pair's_order": {"agree": 3, "disagree": 0}, "mean_difference": -0.0933, "mean_absolute_difference_as_percent_of_the_mean_size": 28.3, "mean_absolute_difference_in_changes_between_members_as_percent_of_their_mean_size": 8.7}, "rev-vdW-DF2 against r²SCAN+rVV10": {"on_each_member's_sign": {"agree": 2, "disagree": 0, "too_close_to_tell": 1}, "on_each_pair's_order": {"agree": 3, "disagree": 0}, "mean_difference": -0.0167, "mean_absolute_difference_as_percent_of_the_mean_size": 9.1, "mean_absolute_difference_in_changes_between_members_as_percent_of_their_mean_size": 17.4}, "RPBE against r²SCAN+rVV10": {"on_each_member's_sign": {"agree": 2, "disagree": 0, "too_close_to_tell": 1}, "on_each_pair's_order": {"agree": 3, "disagree": 0}, "mean_difference": 0.0867, "mean_absolute_difference_as_percent_of_the_mean_size": 30.3, "mean_absolute_difference_in_changes_between_members_as_percent_of_their_mean_size": 47.8}}}, {"quantity": "the atom's binding energy in the deepest minimum that was found at the opening with the sheet's atoms in their places, from the free atom (positive where it binds), in eV", "methods_and_checks": ["Plane-wave PAW DFT in our DFT code, on a neutral, free-standing sheet. r²SCAN+rVV10 (in TaS₂ and NbS₂, rev-vdW-DF2) relaxed the minima and paths, which the learned potential PET-MAD-S 1.6 proposed, and the other functionals are single points at its structures. The barriers are unchecked, as we found no measured one for a metal's passage through a known opening. Against related measurements, mostly on supported sheets or bulk crystals, r²SCAN+rVV10 missed two of our marks. Taking a top under the free atom's energy plus 0.3 eV as passable, it gave 4 of 5 reported outcomes (3 of them inferred with DFT's help), but not the only one that was blocked, Au at bilayer silica. For K on graphene it gave a binding 46% (0.46 eV) stronger, and a height just over 7% lower, than those on graphite, against marks of 25% and 7%. It met our marks on 6 bond lengths in graphene's holes (1.2% off on average; 4 are EXAFS fits of N-doped carbon powders) and on adatoms' sites and magnetism (5 of 6 right, but not Co's site). The search can miss a lower path or minimum. A second one, with other random starts and twice the effort, moved 5 of 58 random cases' barriers by over 0.1 eV: one down by 0.4 eV (53%), and four up by 8 to 14%. Another learned potential led DFT to a barrier over 0.1 eV lower in 2 of 27 (by 4 to 5%), and to such a deeper minimum in 1 of 28 (by 7% of its binding). Cells about twice as large moved 10 barriers by 0.05 eV on average (1.5% of their mean, but 45% of the smallest), and their binding energies by up to 7%, though the cases that depend most on the k-mesh weren't among them. In 4 cases VASP, on the same structures, differed by up to 0.02 eV in the barrier (at most 8%) and up to 0.13 eV in the binding energy (29% of that one)."], "members": [{"member": "Li", "r²SCAN+rVV10": 4.69, "HSE06+rVV10": 4.52, "rev-vdW-DF2": 4.63, "RPBE": 4.31}, {"member": "Na", "r²SCAN+rVV10": 4.59, "HSE06+rVV10": 4.37, "rev-vdW-DF2": 4.39, "RPBE": 4.11}, {"member": "Mg", "r²SCAN+rVV10": 4.35, "HSE06+rVV10": 3.95, "rev-vdW-DF2": 4.0, "RPBE": 3.53}, {"member": "Al", "r²SCAN+rVV10": 4.48, "HSE06+rVV10": 4.21, "rev-vdW-DF2": 4.22, "RPBE": 3.58}, {"member": "K", "r²SCAN+rVV10": 4.88, "HSE06+rVV10": 4.7, "rev-vdW-DF2": 4.62, "RPBE": 4.1}, {"member": "Ca", "r²SCAN+rVV10": 7.5, "HSE06+rVV10": 6.91, "rev-vdW-DF2": 7.04, "RPBE": 6.49}, {"member": "Sc", "r²SCAN+rVV10": 7.46, "HSE06+rVV10": 6.81, "rev-vdW-DF2": 7.38, "RPBE": 6.72}, {"member": "Ti", "r²SCAN+rVV10": 6.58, "HSE06+rVV10": 6.35, "rev-vdW-DF2": 6.81, "RPBE": 6.14}, {"member": "V", "r²SCAN+rVV10": 5.96, "HSE06+rVV10": 5.61, "rev-vdW-DF2": 6.04, "RPBE": 5.4}, {"member": "Cr", "r²SCAN+rVV10": 4.5, "HSE06+rVV10": 4.28, "rev-vdW-DF2": 4.48, "RPBE": 3.9}, {"member": "Mn", "r²SCAN+rVV10": 4.48, "HSE06+rVV10": 4.1, "rev-vdW-DF2": 4.25, "RPBE": 3.75}, {"member": "Fe", "r²SCAN+rVV10": 4.46, "HSE06+rVV10": 4.01, "rev-vdW-DF2": 4.36, "RPBE": 3.75}, {"member": "Co", "r²SCAN+rVV10": 4.4, "HSE06+rVV10": 3.85, "rev-vdW-DF2": 4.3, "RPBE": 3.65}, {"member": "Ni", "r²SCAN+rVV10": 4.5, "HSE06+rVV10": 4.12, "rev-vdW-DF2": 4.44, "RPBE": 3.8}, {"member": "Cu", "r²SCAN+rVV10": 3.68, "HSE06+rVV10": 3.32, "rev-vdW-DF2": 3.36, "RPBE": 2.78}, {"member": "Zn", "r²SCAN+rVV10": 1.75, "HSE06+rVV10": 1.59, "rev-vdW-DF2": 1.33, "RPBE": 0.83}, {"member": "Ga", "r²SCAN+rVV10": 3.74, "HSE06+rVV10": 3.63, "rev-vdW-DF2": 3.74, "RPBE": 3.13}, {"member": "Sr", "r²SCAN+rVV10": 7.91, "HSE06+rVV10": 7.4, "rev-vdW-DF2": 7.35, "RPBE": 6.71}, {"member": "Y", "r²SCAN+rVV10": 8.85, "HSE06+rVV10": 8.47, "rev-vdW-DF2": 8.66, "RPBE": 7.89}, {"member": "Zr", "r²SCAN+rVV10": 8.19, "HSE06+rVV10": 7.98, "rev-vdW-DF2": 8.45, "RPBE": 7.59}, {"member": "Nb", "r²SCAN+rVV10": 6.73, "HSE06+rVV10": 6.48, "rev-vdW-DF2": 7.09, "RPBE": 6.19}, {"member": "Mo", "r²SCAN+rVV10": 5.09, "HSE06+rVV10": 4.95, "rev-vdW-DF2": 5.35, "RPBE": 4.47}, {"member": "Ru", "r²SCAN+rVV10": 4.69, "HSE06+rVV10": 4.27, "rev-vdW-DF2": 5.1, "RPBE": 4.1}, {"member": "Rh", "r²SCAN+rVV10": 4.53, "HSE06+rVV10": 4.08, "rev-vdW-DF2": 4.96, "RPBE": 4.0}, {"member": "Pd", "r²SCAN+rVV10": 3.75, "HSE06+rVV10": 3.23, "rev-vdW-DF2": 3.33, "RPBE": 2.58}, {"member": "Ag", "r²SCAN+rVV10": 3.29, "HSE06+rVV10": 3.04, "rev-vdW-DF2": 2.96, "RPBE": 2.36}, {"member": "Cd", "r²SCAN+rVV10": 1.87, "HSE06+rVV10": 1.57, "rev-vdW-DF2": 1.43, "RPBE": 0.9}, {"member": "In", "r²SCAN+rVV10": 3.96, "HSE06+rVV10": 3.82, "rev-vdW-DF2": 3.91, "RPBE": 3.25}, {"member": "Sn", "r²SCAN+rVV10": 4.62, "HSE06+rVV10": 4.51, "rev-vdW-DF2": 4.74, "RPBE": 3.85}, {"member": "Sb", "r²SCAN+rVV10": 3.77, "HSE06+rVV10": 3.62, "rev-vdW-DF2": 4.13, "RPBE": 3.14}, {"member": "Cs", "r²SCAN+rVV10": 4.52, "HSE06+rVV10": 4.37, "rev-vdW-DF2": 4.25, "RPBE": 3.6}, {"member": "Hf", "r²SCAN+rVV10": 8.29, "HSE06+rVV10": 7.88, "rev-vdW-DF2": 8.09, "RPBE": 7.33}, {"member": "W", "r²SCAN+rVV10": 5.82, "HSE06+rVV10": 5.62, "rev-vdW-DF2": 6.03, "RPBE": 5.09}, {"member": "Re", "r²SCAN+rVV10": 4.47, "HSE06+rVV10": 3.92, "rev-vdW-DF2": 4.52, "RPBE": 3.64}, {"member": "Ir", "r²SCAN+rVV10": 5.11, "HSE06+rVV10": 4.73, "rev-vdW-DF2": 5.49, "RPBE": 4.43}, {"member": "Pt", "r²SCAN+rVV10": 4.19, "HSE06+rVV10": 3.81, "rev-vdW-DF2": 4.13, "RPBE": 3.21}, {"member": "Au", "r²SCAN+rVV10": 2.47, "HSE06+rVV10": 2.22, "rev-vdW-DF2": 2.3, "RPBE": 1.52}, {"member": "Pb", "r²SCAN+rVV10": 4.74, "HSE06+rVV10": 4.56, "rev-vdW-DF2": 4.85, "RPBE": 3.98}, {"member": "Bi", "r²SCAN+rVV10": 3.98, "HSE06+rVV10": 3.84, "rev-vdW-DF2": 4.41, "RPBE": 3.39}], "agreement": {"margin": 0.1, "all methods": {"on_each_member's_sign": {"agree": 39, "disagree": 0}, "on_each_pair's_order": {"agree": 625, "disagree": 39, "too_close_to_tell": 77}}, "HSE06+rVV10 against r²SCAN+rVV10": {"on_each_member's_sign": {"agree": 39, "disagree": 0}, "on_each_pair's_order": {"agree": 666, "disagree": 0, "too_close_to_tell": 75}, "mean_difference": -0.311, "mean_absolute_difference_as_percent_of_the_mean_size": 6.3, "mean_absolute_difference_in_changes_between_members_as_percent_of_their_mean_size": 9.5}, "rev-vdW-DF2 against r²SCAN+rVV10": {"on_each_member's_sign": {"agree": 39, "disagree": 0}, "on_each_pair's_order": {"agree": 649, "disagree": 16, "too_close_to_tell": 76}, "mean_difference": -0.0492, "mean_absolute_difference_as_percent_of_the_mean_size": 4.8, "mean_absolute_difference_in_changes_between_members_as_percent_of_their_mean_size": 18.0}, "RPBE against r²SCAN+rVV10": {"on_each_member's_sign": {"agree": 39, "disagree": 0}, "on_each_pair's_order": {"agree": 660, "disagree": 3, "too_close_to_tell": 78}, "mean_difference": -0.76, "mean_absolute_difference_as_percent_of_the_mean_size": 15.4, "mean_absolute_difference_in_changes_between_members_as_percent_of_their_mean_size": 12.3}}}]}